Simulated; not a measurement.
{"formula": "Gd3NiAlS7", "space_group": "P6_3", "property": "electric field gradients and quadrupole couplings", "method": {"name": "r²SCAN", "program": "our DFT code", "known_error": "In our tests on 74 crystals, none a known magnet or with a U, 83 quadrupole couplings lay typically 10% from the measured ones, but small ones can be far off, and in four salts with nearly degenerate d orbitals Fe's Mössbauer splittings were mostly 1.6 to 3 times too large."}, "notes": ["The gradients are for atoms at rest. Vzz is the tensor's principal value of largest size. A coupling is the size of eQVzz/h, for the isotope's tabulated quadrupole moment Q (Stone, IAEA, INDC(NDS)-0833, 2021). A site's number counts its element's sites in the structure's order.", "Spin–orbit coupling is left out, which can move the gradients at and beside Gd. In our tests it moved some heavy elements' by next to nothing, and Bi's in Bi₂Se₃ by over half.", "The gradient at Ni is less sure than the known error says. In our repeats of gradients over 0.3 × 10²¹ V/m² that passed our other checks, our DFT code's and VASP's sizes differed by over a quarter at 17 of 48 sites of Ni and 12 of 44 of Ir, against 4% of all others.", "The gradient at Gd is less sure than the known error says: in our tests on three metals, Gd's was 0.4 to 1.6 times the measured one.", "The gradients are those of the magnetic state, whose order, uneven filling of the orbitals or slight distortion can give a site a gradient or an asymmetry that the structure's symmetry forbids. Where it makes a site's atoms differ, the largest is given. An NQR line leaves out the hyperfine field of that order, which would split it.", "The remaining notes are on the crystal's structure and ground state.", "r²SCAN can choose the wrong magnetic order, or give one to a crystal that really has none."], "caution": "The crystal's structure or ground state is in some doubt; see the notes after the results.", "structure": {"cell": {"a": 9.657, "c": 6.162}, "sites": [["Gd", "6c", 0.1553, 0.3765, 0], ["Ni", "2a", 0, 0, 0.3317], ["Al", "2b", "1/3", "2/3", 0.4248], ["S", "2b", "1/3", "2/3", 0.7862], ["S", "6c", 0.0912, 0.5686, 0.274], ["S", "6c", 0.0988, 0.2296, 0.5916]], "relaxed_in": "r²SCAN", "starting_structure": "a calculated one from the Open Quantum Materials Database"}, "values": {"sites": {"Gd": {"Vzz_1e21_V_per_m2": -11.7, "asymmetry": 0.36, "isotope": "155Gd", "quadrupole_coupling_size_MHz": 358, "highest_NQR_line_MHz": 183}, "Ni": {"Vzz_1e21_V_per_m2": 1.25, "asymmetry": 0.02, "isotope": "61Ni", "quadrupole_coupling_size_MHz": 4.88, "highest_NQR_line_MHz": 2.44}, "Al": {"Vzz_1e21_V_per_m2": -0.167, "asymmetry": 0.02, "Vzz_axis": "along c (towards a neighbouring S)", "isotope": "27Al", "quadrupole_coupling_size_MHz": 0.593, "highest_NQR_line_MHz": 0.178}, "S1": {"Vzz_1e21_V_per_m2": 4.41, "asymmetry": 0.0, "isotope": "33S", "quadrupole_coupling_size_MHz": 7.4, "highest_NQR_line_MHz": 3.7}, "S2": {"Vzz_1e21_V_per_m2": 2.34, "asymmetry": 0.31, "isotope": "33S", "quadrupole_coupling_size_MHz": 3.92, "highest_NQR_line_MHz": 1.99}, "S3": {"Vzz_1e21_V_per_m2": -4.01, "asymmetry": 0.22, "isotope": "33S", "quadrupole_coupling_size_MHz": 6.73, "highest_NQR_line_MHz": 3.39}}}, "ground_state": {"method": "r²SCAN", "program": "our DFT code", "energy_above_hull_meV_per_atom": 0, "magnetic_order": "antiferromagnetic"}, "notes_on_the_results": {"notes": ["Among the atoms of Al, Vzz lies along 2 different directions.", "By Löwdin's projections, Al's p orbital along the axis of Vzz holds 0.57 electrons, and the two across it 0.55 each on average. These counts move charge from anions to cations, so they compare only between sites with like neighbours, and to about 0.03 electron. In our tests an imbalance of under 0.2 electron followed the gradient poorly.", "The remaining notes are on the crystal's structure and ground state.", "Without a U, the gap in r²SCAN of a compound with moments on an open d shell can be several times too narrow."]}, "run_times": {"this_property": ["Our DFT code, r²SCAN single point with electric field gradients (48 atoms, 48 k-points, spin-polarised): 9.2 min on 16 vCPUs (AMD EPYC).", "Our DFT code, r²SCAN single point (48 atoms, 48 k-points, spin-polarised): 8.5 min on 16 vCPUs (AMD EPYC).", "Together these used 4.7 vCPU-hours."]}}